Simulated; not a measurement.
{"formula": "SrCa4O5", "space_group": "C2/m", "property": "infrared spectrum", "method": {"name": "r²SCAN, from the harmonic vibrations at Γ and the Born charges", "program": "dft", "known_error": "In our tests of r²SCAN on 200 measured infrared and Raman lines of 41 crystals, half of the frequencies were within 1.6% and nine in ten within 7%, soft ones worst, but no intensity was compared with a measurement."}, "notes": ["By symmetry, the optical modes are 8Ag + 4Bg, seen in Raman spectra alone; and 5Au + 10Bu, seen in infrared spectra alone.", "Only a few kinds of bond are examined in naming a mode's motion, so it may also stretch others.", "The lines are at their harmonic, transverse frequencies. Stability away from Γ wasn't calculated. Intensities are areas, averaged over directions and for a mole of the formula as it's written. A relative one has the largest as 100, and is null where symmetry forbids the line. Brackets give the direction of the field that is absorbed. Only the main shares of the kinetic energy are given.", "The remaining notes are on the crystal's structure and ground state.", "The gap in r²SCAN is typically 20 to 30% too narrow, by our tests."], "caution": "Some of these results are doubtful; see the notes after them.", "values": {"infrared_active_lines": 15, "strongest_line_cm-1": 231, "its_intensity_km_per_mol": 1543, "total_intensity_km_per_mol": 6816, "highest_polar_longitudinal_frequency_cm-1": 553, "lines": [{"frequency_cm-1": 132, "symmetry": "Au (∥ b)", "relative_intensity": 0, "raman_active": false, "kinetic_energy": "Sr 66%, Ca 25%"}, {"frequency_cm-1": 155, "symmetry": "Bu (⊥ b)", "relative_intensity": 0, "raman_active": false, "kinetic_energy": "Sr 48%, Ca 45%"}, {"frequency_cm-1": 175, "symmetry": "Bg", "relative_intensity": null, "raman_active": true, "kinetic_energy": "Ca 94%"}, {"frequency_cm-1": 178, "symmetry": "Au (∥ b)", "relative_intensity": 0, "raman_active": false, "kinetic_energy": "Ca 92%"}, {"frequency_cm-1": 180, "symmetry": "Bg", "relative_intensity": null, "raman_active": true, "kinetic_energy": "Ca 97%"}, {"frequency_cm-1": 184, "symmetry": "Bu (⊥ b)", "relative_intensity": 0, "raman_active": false, "kinetic_energy": "Sr 58%, Ca 38%"}, {"frequency_cm-1": 190, "symmetry": "Ag", "relative_intensity": null, "raman_active": true, "kinetic_energy": "Ca 93%"}, {"frequency_cm-1": 216, "symmetry": "Ag", "relative_intensity": null, "raman_active": true, "kinetic_energy": "Ca 97%"}, {"frequency_cm-1": 231, "symmetry": "Bu (⊥ b)", "relative_intensity": 100, "raman_active": false, "kinetic_energy": "O 80%, Ca 17%", "motion": "stretches Ca–O"}, {"frequency_cm-1": 245, "symmetry": "Au (∥ b)", "relative_intensity": 97, "raman_active": false, "kinetic_energy": "O 77%, Ca 23%", "motion": "stretches Ca–O"}, {"frequency_cm-1": 251, "symmetry": "Bu (⊥ b)", "relative_intensity": 78, "raman_active": false, "kinetic_energy": "O 50%, Ca 41%", "motion": "stretches Ca–O"}, {"frequency_cm-1": 263, "symmetry": "Bg", "relative_intensity": null, "raman_active": true, "kinetic_energy": "O 93%", "motion": "stretches Ca–O"}, {"frequency_cm-1": 268, "symmetry": "Bu (⊥ b)", "relative_intensity": 50, "raman_active": false, "kinetic_energy": "Ca 58%, O 35%", "motion": "stretches Ca–O"}, {"frequency_cm-1": 269, "symmetry": "Ag", "relative_intensity": null, "raman_active": true, "kinetic_energy": "Ca 64%, O 36%"}, {"frequency_cm-1": 291, "symmetry": "Ag", "relative_intensity": null, "raman_active": true, "kinetic_energy": "O 77%, Ca 23%", "motion": "stretches Ca–O"}, {"frequency_cm-1": 291, "symmetry": "Bu (⊥ b)", "relative_intensity": 6, "raman_active": false, "kinetic_energy": "Ca 59%, O 24%, Sr 17%"}, {"frequency_cm-1": 293, "symmetry": "Au (∥ b)", "relative_intensity": 13, "raman_active": false, "kinetic_energy": "O 97%", "motion": "stretches Ca–O"}, {"frequency_cm-1": 314, "symmetry": "Au (∥ b)", "relative_intensity": 36, "raman_active": false, "kinetic_energy": "O 89%"}, {"frequency_cm-1": 320, "symmetry": "Bu (⊥ b)", "relative_intensity": 32, "raman_active": false, "kinetic_energy": "O 80%, Ca 19%", "motion": "stretches Ca–O"}, {"frequency_cm-1": 331, "symmetry": "Ag", "relative_intensity": null, "raman_active": true, "kinetic_energy": "Ca 58%, O 42%", "motion": "stretches Ca–O"}, {"frequency_cm-1": 337, "symmetry": "Bg", "relative_intensity": null, "raman_active": true, "kinetic_energy": "O 97%"}, {"frequency_cm-1": 337, "symmetry": "Bu (⊥ b)", "relative_intensity": 18, "raman_active": false, "kinetic_energy": "O 89%"}, {"frequency_cm-1": 340, "symmetry": "Ag", "relative_intensity": null, "raman_active": true, "kinetic_energy": "O 51%, Ca 49%"}, {"frequency_cm-1": 438, "symmetry": "Bu (⊥ b)", "relative_intensity": 4, "raman_active": false, "kinetic_energy": "O 97%", "motion": "stretches Ca–O"}, {"frequency_cm-1": 438, "symmetry": "Ag", "relative_intensity": null, "raman_active": true, "kinetic_energy": "O 97%"}, {"frequency_cm-1": 456, "symmetry": "Bu (⊥ b)", "relative_intensity": 4, "raman_active": false, "kinetic_energy": "O 86%", "motion": "stretches Ca–O"}, {"frequency_cm-1": 477, "symmetry": "Ag", "relative_intensity": null, "raman_active": true, "kinetic_energy": "O 88%"}]}, "structure": {"cell": {"a": 11.429, "b": 3.44, "c": 8.452, "beta": 119.49}, "sites": [["Sr", "2a", 0, 0, 0], ["Ca", "4i", 0.1979, 0, 0.7962], ["Ca", "4i", 0.399, 0, 0.5952], ["O", "2c", 0, 0, 0.5], ["O", "4i", 0.2039, 0, 0.3082], ["O", "4i", 0.3951, 0, 0.1074]], "relaxed_in": "r²SCAN", "starting_structure": "a calculated one from the Alexandria database"}, "ground_state": {"method": "r²SCAN", "program": "dft", "energy_above_hull_meV_per_atom": 20, "magnetic_order": "none"}, "notes_on_the_results": {"notes": ["The second strongest line, at 245 cm⁻¹, is 97% as strong as the strongest, so a small error could make them change places.", "The Born charges, as means over directions and each element's atoms, are 2.45 for Sr, 2.32 for Ca and −2.35 for O."]}, "run_times": {"this_property": ["r²SCAN DFPT Γ-point phonons, permittivity and Born charges with their ground state (10 atoms, 81 k-points, further k-points of its own for the field's response): 19 s on 16 vCPUs (AMD EPYC)."]}}